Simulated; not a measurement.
{"formula": "AgGeSbO5", "space_group": "C2/c", "property": "point defect", "of": {"defect": "Ag vacancy"}, "method": {"name": "HSE06 supercell at one k-point, with the atoms held where r²SCAN left them after a search in PBEsol, and corrected for its size", "program": "VASP 6.6.1, with our DFT code for the band gap and the permittivities, and pydefect 0.10.1 for the correction", "known_error": "This sort of defect wasn't checked systematically, but donors' levels deeper than 0.1 eV were 0.3 eV from measured ones on average, and anion vacancies' 0.5 eV; it binds localised holes less deeply than our study in r²SCAN, by up to 2 eV in the widest gaps."}, "notes": ["Charges from +1 to −1 were calculated, in a supercell of 80 atoms whose images lie 10.3 Å apart. There, at one mean-value k-point, away from Γ, VASP relaxed six defect structures with PBEsol, and then, with r²SCAN, the best at each charge that the defect held. A relaxation stops, often at its first step in the second functional, once it is predicted to gain under 4 meV more in the first or 8 meV in the second, and that gain is counted. One that runs out of steps may have up to 50 meV left. The size correction (after Kumagai and Oba) uses a static permittivity of 9.2 to 12.0 by axis.", "The remaining notes are on the crystal's structure and ground state.", "r²SCAN puts Cu's and Ag's filled d levels too high, so such a compound's gap is typically 0.8 to 1.5 eV too narrow, and can close."], "caution": "Some of these results are doubtful; see the notes after them.", "structure": {"cell": {"a": 6.84, "b": 8.999, "c": 7.301, "beta": 115.1}, "sites": [["Ag", "4e", 0, 0.3361, 0.25], ["Ge", "4e", 0, 0.6876, 0.25], ["Sb", "4a", 0, 0, 0], ["O", "4e", 0, 0.0754, 0.25], ["O", "8f", 0.1061, 0.2003, 0.6164], ["O", "8f", 0.1964, 0.4319, 0.9195]], "relaxed_in": "r²SCAN", "starting_structure": "a calculated one from the Alexandria database"}, "values": {"host_band_gap_eV": 2.1, "stable_charges": [0, -1], "further_charges_may_be_stable": true, "transition_levels": [{"charges": "0/-1", "above_valence_band_eV": null, "below_conduction_band_eV": null}]}, "ground_state": {"method": "r²SCAN", "program": "our DFT code", "energy_above_hull_meV_per_atom": 17, "magnetic_order": "none"}, "notes_on_the_results": {"notes": ["VASP then ran HSE06 on two of the defect's structures and on the perfect cell, with the atoms held. Those are the states that were stable in r²SCAN or might become so, and the hybrid hasn't tested any other charge. The valence-band top is the perfect cell's highest level, moved by r²SCAN's step from its k-point to the true top, and the gap of 2.1 eV is HSE06's by our DFT code. These values leave out spin–orbit coupling, which narrows the ground state's gap by 0.05 eV.", "As the Fermi level rises through the gap, the defect's charge goes from 0 to −1. (0/−1) isn't settled: at a charge of 0, the study in r²SCAN, with self-interaction taken out, traps its hole, and the hybrid binds it less than that study does, and by under 0.6 eV if at all, on a structure from that study. It isn't known whether the defect can turn positive.", "Counting from the valence-band top, the study from r²SCAN's energies, in the same gap, has (0/−1) at 1.04 eV. That study's energy at a charge of 0 isn't plain r²SCAN's, whose self-interaction tends to spread a carrier. The trapped hole's energy is taken from its orbital, as calculated in the same structure without that carrier.", "At a charge of −1, its 7 nearest O (at first 2.35 to 2.74 Å away) move about 0.05 Å outwards.", "With self-interaction taken out, the study in r²SCAN traps a hole 1.04 eV from the valence-band top, at a charge of 0. Methods can differ by half an eV or more on such a carrier, even on one structure.", "These further numbers aren't settled. A state at a charge of 0 isn't counted, since a carrier is bound less than in r²SCAN with its self-interaction taken out. If it is counted, then by HSE06's own states, at 0 and −1, (0/−1) lies 0.39 eV above the valence-band top.", "No starting structure put a second hole into the first one's distortion, so a state with two may lie lower than any here, which would deepen its level or add one."]}, "run_times": {"this_property": ["Our DFT code, r²SCAN single point (16 atoms, 48 k-points): 9 s on 4 vCPUs (Intel Xeon).", "Our DFT code, HSE06 single point with band energies (16 atoms, 84 k-points, bands at 2 k-points): 87 s on 16 vCPUs (AMD EPYC).", "Our DFT code, r²SCAN single point with band energies (16 atoms, 100 k-points, bands at 4 k-points): 13 s on 4 vCPUs (Intel Xeon).", "Our DFT code, r²SCAN DFPT Γ-point phonons, permittivity and Born charges with their ground state (16 atoms, 120 k-points, further k-points of its own for the field's response): 1.9 min on 16 vCPUs (AMD EPYC).", "pydefect, finite-size charge corrections, 12 runs: 2 to 3 s each on 4 vCPUs (AMD EPYC), summing to 28 s.", "Its runs, timed or not, include those on the perfect crystal, and the semilocal search for the defect's structures."]}}